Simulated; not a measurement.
{"formula": "CuMgMn3O8", "space_group": "C2/m", "property": "magnetic ground state among collinear orders", "method": {"name": "r²SCAN+U (U = 3 eV on Cu and 1.7 eV on Mn)", "program": "dft", "known_error": "On oxides and halides with a U in our tests, it told rightly whether a magnet has a net moment or is an antiferromagnet in 158 of 184, missed measured ordered moments by 0.3 μB on average, and gave an order to 10 of 11 that really have none. Its competing phases and elements may have used any of our builds. Put on one zero, their energies agreed within 0.13 meV per atom in nine of ten, but about one magnetic run in fifty ended in another state."}, "notes": ["The moments are spins alone, and a site's is that within a sphere whose radius is about 0.4 of its atom's shortest bond.", "A label such as Mn1 counts that element's sites, in the structure's order.", "In our tests on ten oxides and oxychlorides of divalent Cu, the gap in r²SCAN with a U missed measured ones by 0.4 eV on average, and was from 1.0 too narrow to 0.4 too wide.", "Where Cu is beyond divalent, the gap and the moments can be false: r²SCAN with a U gave both to LaCuO₃, whose films are paramagnetic metals (Wang et al., arXiv:2504.07369, 2025).", "With a U, an order of the d orbitals can distort a crystal far more than it really does."], "caution": "Some of these results are doubtful; see the notes after them.", "structure": {"cell": {"a": 9.867, "b": 5.857, "c": 5.975, "beta": 124.32}, "sites": [["Cu", "2a", 0, 0, 0], ["Mg", "2d", 0, 0.5, 0.5], ["Mn", "2b", 0, 0.5, 0], ["Mn", "4e", 0.25, 0.25, 0], ["O", "4i", 0.2397, 0, 0.1974], ["O", "4i", 0.2649, 0, 0.8032], ["O", "8j", 0.0189, 0.2773, 0.7874]], "relaxed_in": "r²SCAN+U (U = 3 eV on Cu and 1.7 eV on Mn)", "starting_structure": "a calculated one from the Materials Project"}, "values": {"magnetic_order": "ferrimagnetic", "kind_of_order_is_decided_in_this_method": false, "net_moment_μB_per_formula_unit": 8.0, "magnetisation_T": 0.65, "site_moments_μB": {"Cu": -0.73, "Mn1": 2.68, "Mn2": 2.69, "O2": -0.07, "O3": -0.04, "O1": -0.11}, "list_of_orders": [{"order": "the ground state's order (spins opposed in all of the Cu–Mn2 pairs at 2.87 Å, all of the Cu–Mn1 pairs at 2.92 Å and all at 5.18 Å)", "energy_meV_per_magnetic_atom": -6.8}, {"order": "spins opposed in all of the Cu–Mn2 pairs at 2.87 Å, all of the Cu–Mn1 pairs at 2.92 Å and none at 5.18 Å", "energy_meV_per_magnetic_atom": -6.8}, {"order": "spins opposed in half of the Cu–Mn2 pairs at 2.87 Å, all of the Cu–Mn1 pairs at 2.92 Å and none at 5.18 Å", "energy_meV_per_magnetic_atom": -4.0}, {"order": "parallel spins", "energy_meV_per_magnetic_atom": 0}]}, "ground_state": {"method": "r²SCAN+U", "program": "dft", "energy_above_hull_meV_per_atom": 57}, "notes_on_the_results": {"notes": ["By their coarse meshes of k-points, the list's energies can be several meV off.", "The crystal's relaxation began in space group R-3m with 13 atoms in the primitive cell, and didn't keep that symmetry.", "The magnetic order is undecided, since the lowest states are too close to rank with confidence. One of them has opposed spins and no net moment, and the values are for another. Spins are opposed in all of the Cu–Mn2 pairs at 2.87 Å and in none of the Mn1–Mn2 pairs at 2.87 Å.", "This is the lowest state found from 21 collinear starts. The list's distances and energies, per Cu or Mn atom, are from rougher runs with fewer k-points, on the structure relaxed from parallel spins. With the two compared states relaxed and with the full k-points, this state lies 7.2 meV per Cu or Mn atom below parallel spins. The gap depends on the order: in r²SCAN+U and on the same k-points, another state, with opposed spins and no net moment, has a gap that is 0.17 eV wider. The list leaves out further states, from −3.9 up.", "The electrons with a U may settle in several states, and this is the lowest that a search found in this cell. The orbitals with a U have less symmetry than the starting structure, and the atoms were free to follow. A run that starts from free atoms' orbitals, with high parallel spins, ends instead in a metal. That lies 23 meV per atom above the lowest state that a search of the orbitals finds, with both on a starting guess that a learned potential had relaxed and DFT hadn't."]}}